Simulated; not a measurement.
{"formula": "K7SrY2B15O30", "space_group": "R32", "property": "refractive index and optical absorption", "method": {"name": "r²SCAN by independent particles, moved to HSE06's gap, without excitons, local fields, phonons or spin–orbit coupling", "program": "dft", "known_error": "In our tests on 54 crystals with direct gaps over 1.2 eV, it missed the refractive index measured below the gap by 3% on average, while Abbe numbers were about a quarter too high, and absorption near the edge was often only half the measured."}, "notes": ["The onsets share the error of HSE06's gap. In our tests on 19 crystals other than halides to which it gave over 6 eV, HSE06 missed the measured gap, mostly an edge of absorption, by 0.65 eV on average, and was usually too narrow.", "The remaining notes are on the crystal's structure and ground state.", "The gap in r²SCAN is typically 20 to 30% too narrow, by our tests."], "structure": {"cell": {"a": 13.114, "c": 15.404}, "sites": [["K", "3a", 0, 0, 0], ["K", "9d", 0.4875, 0, 0], ["K", "9e", 0.4641, 0, 0.5], ["Sr", "3b", 0, 0, 0.5], ["Y", "6c", 0, 0, 0.2735], ["B", "9d", 0.7473, 0, 0], ["B", "18f", 0.0799, 0.548, 0.2821], ["B", "18f", 0.0987, 0.871, 0.1326], ["O", "18f", 0.0035, 0.8148, 0.0776], ["O", "18f", 0.0062, 0.476, 0.2155], ["O", "18f", 0.0369, 0.5985, 0.3391], ["O", "18f", 0.0429, 0.1442, 0.6223], ["O", "18f", 0.0609, 0.1639, 0.1983]], "relaxed_in": "r²SCAN", "starting_structure": "a measured one from the Crystallography Open Database"}, "values": {"refractive_index_at_long_wavelengths": 1.54, "electronic_permittivity": 2.36, "refractive_index_at_589_nm": 1.55, "birefringence_at_long_wavelengths": 0.004, "birefringence_at_589_nm": 0.004, "abbe_number": 71, "onset_of_direct_absorption_at_1_per_μm_eV": 6.9, "onset_above_band_gap_eV": 0.68, "onset_of_direct_absorption_at_10_per_μm_eV": 8.01, "direct_absorption_at_589_nm_per_μm": 0, "efficiency_of_an_ideal_solar_cell_0.5_μm_thick_by_direct_absorption_percent": 0.0}, "ground_state": {"method": "r²SCAN", "program": "dft", "energy_above_hull_meV_per_atom": 1, "magnetic_order": "none"}, "notes_on_the_results": {"notes": ["Every transition is moved up by 1.17 eV, which makes the least direct gap 6.26 eV, as in HSE06. The band gap in HSE06 is 6.22 eV, and without phonons nothing is absorbed between the two.", "The transition across r²SCAN's least direct gap, at Γ, is weak: its Kane energy 2|p|²/m is 0.09 eV, as a mean over polarisations (0.07 across c and 0.15 along c). That is summed over the 5 transitions within about 0.03 eV of the lowest. The first transition at that point whose mean Kane energy is 1 eV or more lies 1.77 eV higher.", "Direct absorption that is under 1 per μm, but can still matter in a thick piece, begins at the least direct gap of 6.26 eV.", "Some polarisation reaches 1 per μm at 6.82 eV, and at 6.96 eV all of them do, a spread of 0.14 eV. By axis, it is first reached at 6.96 eV across c and 6.82 eV along c.", "Up to 13 eV, the mean ε₂, smoothed by 0.1 eV, has peaks of 1.6 at 8.8 eV and 2.3 at 11.3 eV."]}, "run_times": {"this_property": ["HSE06 single point (55 atoms, 2×2×2 k-mesh): 24 s on 16 vCPUs (AMD EPYC).", "r²SCAN single point with independent-particle optics (55 atoms, 3×3×3 k-mesh, 338 bands, k·p interpolation between the k-points): 58 s on 16 vCPUs (AMD EPYC).", "r²SCAN single point with independent-particle optics (55 atoms, 3×3×3 k-mesh, 1 k-point for the optics, 118 empty bands): 39 s on 16 vCPUs (AMD EPYC).", "Together these used 32 vCPU-minutes."]}}